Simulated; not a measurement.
{"step": "NH3* + F* → NH2* + HF*", "face": "Ru(0001)", "about": "Part of a network of reactions for the thermal atomic layer deposition of Ru on itself. The slab was cut from the crystal at rev-vdW-DF2's lattice (a = 2.711, c = 4.276 Å), and is 6.4 Å thick, with its lowest 50% of atoms held. In rev-vdW-DF2's tests of this slab with Cl, CO and an adatom, a finer k-mesh than the energies' moved an energy of adsorption by up to 0.01 eV (0.5%), a wider cell (where the site was the same) by 0.01 eV (0.6%), and more held layers by 0.07 eV (3.3%), where the percentages are of those energies' mean size.", "method": "Plane-wave PAW DFT in our DFT code. rev-vdW-DF2 made the structures and vibrations, from starts that learned potentials proposed, and r²SCAN+rVV10, optB88-vdW and RPBE are single points on those structures. optB88-vdW is close kin to rev-vdW-DF2, so their agreement shows little, and RPBE has no dispersion, so it binds large fragments too weakly. A star marks what is adsorbed. Each fragment is alone in its cell on a clean face, where a film that grows is crowded and rough. Energies are electronic, with no zero-point energy unless they say so. The slab is Ru64, with its lowest 32 atoms held, in a cell of 1.02 nm² by 22.5 Å, with a dipole correction. Its k-mesh is 2×2 shifted for structures and 3×3 shifted for energies, which are extrapolated from a Gaussian smearing of 0.2 eV. Each energy had a search for lower electronic states. rev-vdW-DF2's also tested for a magnet, and the other methods have spin only where it found one. Wavenumbers are with the slab held still, so by the reduced mass the stretch of a bond to one of its atoms is too low, by up to about half where that atom is much the lighter. Reactants and products are each at their lowest found, and apart, from runs that aren't among those timed here. Atoms count as bonded within 1.22 times the sum of their covalent radii plus 0.1 Å, and hollows of different stacking aren't told apart.", "search": "The learned potential PET-MAD began 18 scans and 40 guesses with the bonds half made, and refined the lowest, which it also tried at 24 other places. Another learned potential climbed from 32 copies of the lowest tops. DFT tried 2 of the lowest paths, and a lower one may exist. Moves between sites and conformers are taken to be faster than the step. One calculator jumped between all these structures, which is the likely cause of any warning on its trajectory's energy.", "known_errors": ["Against 15 barriers of small molecules on Ru, Rh, Ir and NiAl, derived from measurements (three are those of functionals that match molecular beams, one of them RPBE), the mean absolute error was 0.41 eV (46% of the mean size) in rev-vdW-DF2, 0.50 (55%) in r²SCAN+rVV10, 0.35 (39%) in optB88-vdW and 0.16 (18%) in RPBE. On average rev-vdW-DF2 put the 7 from the gas 0.56 eV (77%) too low, the 5 splittings on the surface 0.29 eV (31%) too low and the 3 recombinations 0.28 eV (22%) too high. In rev-vdW-DF2, 29 differences between them of over 0.2 eV (0.87 on average) were 58% off, and 86% had the right sign. So rev-vdW-DF2 missed our pass mark (0.2 eV and 25%, with differences under 50% off and 85% right in sign). RPBE met it. Trends between faces are barely tested. No measured case had a halogen, a precursor or a large ligand, or was on Mo or a silicide.", "A random 162 steps were searched again on PET-MAD alone, about three times as hard and from another seed. In rev-vdW-DF2 its top was over 0.1 eV lower (about 14% of a typical barrier) in 24, and that much higher in 11. Only 10 of the lower ones were converged saddles that lead to the products, and those were at most 0.5 eV lower.", "As a test of the program alone, VASP made r²SCAN+rVV10 single points on the same structures for 1099 steps of smaller fragments without spin. Its barriers differed from our DFT code's by a mean 0.004 eV (0.6% of their mean size), and by at most 0.03."], "outcome": "The top is a saddle that was converged on DFT's forces, with a negative curvature along its mode. DFT relaxations from its two sides gave the structures before and after it. Those could stop at 0.05 eV/Å, so either may be a shelf and no true minimum.", "top_above_the_reactants_eV": {"rev-vdW-DF2": 0.82, "r²SCAN+rVV10": 0.87, "optB88-vdW": 0.85, "RPBE": 0.83, "range": "0.05 eV, 6% of their mean size (0.05 eV without RPBE)"}, "reaction_energy_eV": {"rev-vdW-DF2": 0.61, "r²SCAN+rVV10": 0.71, "optB88-vdW": 0.66, "RPBE": 0.56, "range": "0.15 eV, 24% of their mean size (0.10 eV without RPBE)", "signs": "agree"}, "rates": {"about": "By transition-state theory, at kT/h over the highest in free energy of the top and the two sides, with no tunnelling, diffusion or count of equivalent paths. Where two fragments meet, a constant is per site, and is to be multiplied by both coverages. The adsorbate's atoms vibrate harmonically on a rigid slab, with imaginary modes and those under 50 cm⁻¹ raised to that, which understates the entropy of what is loosely bound.", "°C": [200, 300, 400], "forward": {"rev-vdW-DF2_zero_point_change_to_the_top_eV": -0.11, "rev-vdW-DF2_prefactor_over_the_top_at_300_°C_per_s": "9.0e+11", "log10_rate_constant_per_s": {"rev-vdW-DF2": [4.4, 5.7, 6.7], "r²SCAN+rVV10": [3.8, 5.3, 6.3], "optB88-vdW": [4.0, 5.4, 6.4], "RPBE": [4.3, 5.7, 6.6], "range": [0.6, 0.4, 0.4], "range_without_RPBE": [0.6, 0.4, 0.4]}}, "backward": {"rev-vdW-DF2_zero_point_change_to_the_top_eV": -0.02, "rev-vdW-DF2_prefactor_over_the_top_at_300_°C_per_s": "6.2e+11", "log10_rate_constant_per_s": {"rev-vdW-DF2": [9.9, 10.2, 10.4], "r²SCAN+rVV10": [10.3, 10.6, 10.7], "optB88-vdW": [10.0, 10.3, 10.5], "RPBE": [9.2, 9.6, 9.9], "range": [1.1, 1.0, 0.8], "range_without_RPBE": [0.4, 0.4, 0.3]}}}, "in_rev-vdW-DF2": {"apart": {"NH3*": "N to 1 Ru", "F*": "F to 3 Ru", "HF*": "no bond to the slab", "NH2*": "N to 2 Ru"}, "along_the_path": {"before": {"eV_against_the_top_on_the_structures_mesh": -1.02, "parting_N1–H4_Å": 1.04, "forming_H4–F5_Å": 1.72, "bonded": "N to 1 Ru; F to 1 Ru"}, "top": {"eV_against_the_top_on_the_structures_mesh": 0.0, "parting_N1–H4_Å": 1.57, "forming_H4–F5_Å": 1.03, "bonded": "N to 1 Ru; F to 1 Ru"}, "after": {"eV_against_the_top_on_the_structures_mesh": -0.27, "parting_N1–H4_Å": 2.87, "forming_H4–F5_Å": 0.95, "bonded": "N to 2 Ru"}}, "at_the_top": {"bonds_to_the_slab_Å": {"N1–Ru(s)": [2.12], "F5–Ru(s)": [2.35]}, "own_bonds_Å": {"N1–H2": 1.03, "N1–H3": 1.02, "H4–F5": 1.03}, "bader_charge_e": -0.48, "bader_charges_e": {"N1": -1.13, "H2": 0.36, "H3": 0.37, "H4": 0.65, "F5": -0.73}, "work_function_eV": {"clean": 5.3, "with_it": 4.96}, "d_band_centre_of_the_bonded_atoms_when_clean_eV": -1.46, "largest_move_of_a_slab_atom_Å": 0.08, "wavenumbers_cm-1": "262i 81 131 141 226 402 448 576 645 1073 1113 1481 2078 3289 3411", "structure_Å": "N1 0.00 0.00 1.90; H2 -0.67 -0.71 2.23; H3 -0.08 0.82 2.51; H4 1.25 -0.89 2.23; F5 1.99 -1.60 2.30; Ru(s) 0.93 0.28 0.01; Ru(s) 2.34 -2.08 0.03"}}, "notes_on_the_results": {"doubts": ["The minimum just before the top, with the reactants side by side, lies 0.22 eV below them apart, so the barrier from there is that much higher."]}, "run_times": ["a search for a fragment's poses with the learned potential PET-MAD (68 atoms): 71 s on 16 vCPUs (AMD EPYC).", "a search for a step's saddles with the learned potential PET-MAD (69 atoms): 1,000 s on 16 vCPUs (AMD EPYC).", "rev-vdW-DF2 search for a saddle and its ends in our DFT code, with the learned potential PET-MAD choosing the steps (69 atoms): 448 s on 16 vCPUs (AMD EPYC).", "rev-vdW-DF2 relaxation of a slab in our DFT code (64 atoms): 29 s on 16 vCPUs (AMD EPYC).", "rev-vdW-DF2 single point on a slab in our DFT code, with a search for lower electronic states, 3 runs (64 to 69 atoms): 16 to 310 s each on 16 vCPUs (AMD EPYC).", "r²SCAN+rVV10 single point on a slab in our DFT code, with a search for lower electronic states, 2 runs (64 to 69 atoms): 130 to 140 s each on 16 vCPUs (AMD EPYC).", "optB88-vdW single point on a slab in our DFT code, with a search for lower electronic states, 2 runs (64 to 69 atoms): 32 to 37 s each on 16 vCPUs (AMD EPYC).", "RPBE single point on a slab in our DFT code, with a search for lower electronic states, 2 runs (64 to 69 atoms): 24 to 29 s each on 16 vCPUs (AMD EPYC).", "searches for saddles and their ends with a learned potential, and not DFT (69 atoms): 30 s on one shared H100.", "rev-vdW-DF2 force constants of an adsorbate by finite differences in our DFT code (69 atoms): 366 s on 16 vCPUs (AMD EPYC)."]}